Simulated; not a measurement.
{"formula": "C10H22O4", "space_group": "P2_1/c", "property": "band gap under pressure", "method": {"name": "r²SCAN+rVV10, from cells of slightly less and more volume with the shape and atoms relaxed, at 0 K", "program": "dft", "known_error": "In our tests of r²SCAN on nine mostly stiff crystals without moments, the gap's dE/d ln V was on average 1.0 eV from the measured one and its dE/dP 7 meV per GPa, though a soft crystal's error per GPa can be many times that."}, "notes": ["Its molecules, chains or layers are only weakly bound to one another, so the modulus, and any slope per GPa, is rough.", "The remaining notes are on the crystal's structure and ground state.", "In a crystal of molecules, the gap in r²SCAN+rVV10 was typically 35 to 45% narrower than by G₀W₀ in our tests."], "caution": "Some of these results are doubtful; see the notes after them.", "structure": {"cell": {"a": 8.378, "b": 6.804, "c": 9.488, "beta": 101.62}, "sites": [["C", "4e", 0.0171, 0.1059, 0.4815], ["C", "4e", 0.1252, 0.7036, 0.1211], ["C", "4e", 0.2804, 0.721, 0.0632], ["C", "4e", 0.4197, 0.6844, 0.6697], ["C", "4e", 0.4177, 0.2054, 0.8771], ["H", "4e", 0.0188, 0.6261, 0.7379], ["H", "4e", 0.0673, 0.1496, 0.0985], ["H", "4e", 0.1209, 0.1074, 0.4266], ["H", "4e", 0.1512, 0.6157, 0.22], ["H", "4e", 0.2564, 0.6962, 0.462], ["H", "4e", 0.3172, 0.5729, 0.0377], ["H", "4e", 0.3182, 0.1392, 0.7997], ["H", "4e", 0.3916, 0.5296, 0.6834], ["H", "4e", 0.3875, 0.1393, 0.3857], ["H", "4e", 0.4279, 0.7474, 0.2757], ["H", "4e", 0.4208, 0.1382, 0.9823], ["O", "4e", 0.0598, 0.2087, 0.6142], ["O", "4e", 0.0734, 0.6053, 0.6569]], "relaxed_in": "r²SCAN+rVV10", "starting_structure": "a measured one from the Crystallography Open Database"}, "values": {"gap_slope_with_pressure_meV_per_GPa": 227, "gap_slope_with_log_volume_eV": -3.68, "least_direct_gap_slope_with_log_volume_eV": null, "hydrostatic_bulk_modulus_GPa": 16.2}, "ground_state": {"method": "r²SCAN+rVV10", "program": "dft", "energy_above_hull_meV_per_atom": 103, "band_gap_eV": 6.21, "magnetic_order": "none"}, "notes_on_the_results": {"notes": ["With 2% less and more volume (steps of 0.02 in ln V), and the shape and atoms relaxed, the pressure changes by +0.35 and −0.30 GPa, which is a bulk modulus of 16.2 GPa. Each 1% of volume changes a by 0.45%, b by 0.13% and c by 0.43%, and the angles too.", "The r²SCAN+rVV10 gap changes by +74 meV when squeezed and by −73 meV when stretched, so dE/d ln V is −3.68 eV and dE/dP is 226.9 meV per GPa.", "The least direct gap changes by +56 meV when squeezed and by −66 meV when stretched. Those make no single slope. The squeezed side alone gives a dE/d ln V of −2.82 eV and the stretched side −3.32, and neither counts as a result.", "The remaining notes are on the crystal's structure and ground state.", "Its volume ends 6% smaller than in the measured structure from which it began. The calculation leaves out thermal and zero-point expansion."]}, "run_times": {"this_property": ["r²SCAN+rVV10 relaxation in a fixed cell, 9 runs (72 atoms, 80 k-points): from 21 s (1 step) to 72 s (7 steps) on 16 vCPUs (Intel Xeon), summing to 6.6 min.", "r²SCAN+rVV10 single point with band energies, 3 runs (72 atoms, 18 k-points): from 13 s (bands at 42 k-points) to 16 s (bands at 39 k-points) on 16 vCPUs (Intel Xeon), summing to 42 s.", "Together these used 1.9 vCPU-hours."]}}